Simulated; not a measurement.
{"material": "amorphous SiO₂/largely crystalline HfO₂ with an oxide layer of 75% Nb and 25% Sr", "family": "dipole layers between amorphous silica and largely crystalline hafnia", "design": {"dopant": "Sr", "codopant": "Nb", "share": 75}, "added_cations_1e14_per_cm2": {"Nb": 5.44, "Sr": 1.81}, "method": "Learned potentials made this structure. NEP89 quenched the two films, and PET-MAD relaxed them, and then, with every mass set to 25 u, melted the middle of the stack at 5000 K, held it at 3200 K for 4.5 ps, cooled it to 1400 K in 9 ps and then to 100 K, and relaxed it. r²SCAN at 500 eV (PAW, Γ point, dipole correction) then relaxed it for up to 12 steps, towards 0.12 eV/Å. Atoms tagged 0 stayed where the potentials put them, and those tagged 2 moved as one body. The undoped stacks' and crystalline oxides' values were calculated beforehand in the DFT code, with the same PAW files. A threshold shift is the vacuum step of a blank, which is the same stack with a layer of HfO₂, less this stack's.", "check_against_measurements": "This method missed its check: for six elements, differences between mean shifts were 0.32 V off, where 0.25 was allowed and predicting no change gives 0.44. That supports a large change's direction, and not its size. The other quantities are unchecked. No measured shift was compared for Nb. Measured with Sr alone, in other stacks: the most negative of five caps of unknown dose (Kirsch et al., Applied Physics Letters, 2008), whose shifts were 0.25 to 0.6 V in size (Sivasubramani et al., VLSI Symposium 2007).", "limits": "There is no silicon channel, gate metal or fixed charge, and the layer was put at the interface by hand. The potentials have no explicit long-range electrostatics. PET-MAD's energies favour large dipoles more than r²SCAN's do, so it probably exaggerates differences between layers. The slab's free faces can set its gap. The melt's height is fixed by an assumed volume for each oxide, which the added thickness mostly repeats.", "note": "This is one small glass. Its step scatters from glass to glass by 0.6 to 1.2 V, depending on the layer, so only the mean of many is a prediction. A state's shares are as the DFT code divides it among the atoms, and another division would give other shares.", "zero_of_the_shifts": "The blank only adds HfO₂ to HfO₂, which should shift nothing, yet its vacuum step lies 0.26 ± 0.05 V from that of the stack with no layer, for an unknown cause. So the zero of these shifts is unsure by about that much, and those from the blank were mostly more negative than the measured ones.", "threshold_shift_of_all_cells_V": {"mean": -0.516, "standard_error": 0.071, "cells": 128, "mean_from_the_stack_with_no_layer": -0.252}, "r2SCAN": {"vacuum_step_hafnia_less_silica_eV": -0.561, "slab_gap_eV": 3.32, "highest_filled_state_shares": {"O": 0.95, "Si": 0.0, "Hf": 0.03, "Nb": 0.01, "Sr": 0.0}, "lowest_empty_state_shares": {"O": 0.33, "Si": 0.0, "Hf": 0.03, "Nb": 0.63, "Sr": 0.0}, "threshold_shift_V": -0.466, "largest_force_left_eV_per_angstrom": 0.092, "dopants": {"Nb": {"effective_coordination_number": 4.89, "oxygen_bond_angstrom": 1.931, "share_of_its_oxygens_on_Si": 0.12, "share_of_its_oxygens_on_Hf": 0.65}, "Sr": {"effective_coordination_number": 5.54, "oxygen_bond_angstrom": 2.52, "share_of_its_oxygens_on_Si": 0.27, "share_of_its_oxygens_on_Hf": 0.36}}, "Si_O_Si_bridges": 46, "oxygens_on_one_Si": 4, "O_O_bonds": 0}, "structure_from_the_learned_potentials": {"cell_angstrom": [10.5, 10.5, 30.0], "elements": "O Si O Si O O O O O O Si O Si O O O O Si O Si O O O Si O O Si O O O O Si Si Si O O Si O Si O O O O O O O Si Si Si O Si O Si Si O Si O O O O Si O Si Si O O O O O O Si O O Hf O O O O O O O Hf O O Hf O O Hf Hf Hf Hf O O O O O Hf O O O O O Hf O Hf Hf Hf O Hf O Hf Hf O O O Hf O Hf Hf O O O O Hf O O O O O O Hf O O Hf O O Hf O O Hf Hf O O O O O O O O O O Nb O O Nb O O O O Sr Nb Sr O Nb Nb O Nb O O", "tags": "1000110001011011010110111001100111110001110011100010011110000100000001001121121222111222111222112121122121211221121121122122122221122211211222111111111111111111111111111", "positions_angstrom": [[3.042, 4.751, 12.088], [8.499, 0.38, 6.654], [6.005, 5.307, 8.247], [9.253, 5.872, 7.189], [6.736, 2.689, 12.29], [7.128, 3.539, 9.906], [2.183, 1.842, 8.435], [8.112, 10.235, 8.098], [0.698, 2.908, 6.515], [6.093, 9.016, 9.612], [9.8, 2.844, 7.362], [9.427, 5.733, 10.762], [1.0, 2.125, 9.576], [5.594, 0.103, 7.628], [1.256, 3.615, 10.313], [8.952, 1.958, 11.325], [1.512, 9.627, 8.104], [5.888, 7.817, 10.713], [10.091, 1.973, 8.698], [8.708, 6.967, 9.99], [4.564, 4.095, 10.195], [7.318, 10.379, 5.642], [6.798, 0.976, 10.033], [4.495, 5.188, 11.405], [3.178, 7.574, 12.651], [7.854, 5.862, 6.357], [1.434, 7.113, 6.34], [9.536, 10.102, 12.405], [2.856, 8.502, 10.054], [1.994, 0.681, 6.075], [9.397, 4.352, 7.728], [9.943, 8.623, 11.904], [10.159, 1.09, 11.999], [1.563, 4.831, 11.348], [9.426, 7.325, 12.836], [4.692, 6.641, 10.658], [5.011, 2.874, 6.44], [5.503, 6.865, 6.139], [4.252, 7.87, 6.147], [7.186, 6.873, 10.478], [1.668, 6.323, 10.716], [0.818, 1.083, 10.819], [9.069, 6.907, 8.453], [4.816, 9.271, 5.431], [9.306, 8.4, 10.451], [1.938, 3.048, 15.432], [6.812, 4.08, 13.162], [2.5, 8.381, 8.496], [2.096, 2.129, 6.831], [8.59, 2.023, 6.632], [2.258, 7.724, 11.342], [5.71, 4.23, 5.858], [5.738, 3.947, 9.123], [9.48, 5.701, 12.381], [8.26, 4.876, 12.998], [7.414, 2.242, 10.867], [0.468, 4.986, 12.614], [1.685, 7.072, 7.96], [0.053, 6.23, 6.222], [9.991, 10.393, 6.348], [1.025, 9.971, 6.574], [5.626, 5.049, 12.544], [6.66, 10.376, 8.81], [6.28, 5.552, 6.646], [3.852, 8.416, 7.614], [5.303, 1.534, 5.558], [3.381, 3.003, 6.405], [5.571, 2.79, 7.984], [1.128, 8.597, 5.745], [0.298, 1.649, 13.371], [5.718, 0.02, 6.005], [2.946, 6.941, 5.654], [6.721, 1.543, 15.951], [5.024, 7.036, 16.986], [6.4, 9.23, 22.749], [10.3, 8.564, 19.737], [7.972, 7.674, 20.444], [6.398, 3.983, 22.75], [8.251, 5.219, 20.905], [8.15, 3.657, 24.561], [8.15, 8.908, 24.562], [4.648, 5.097, 23.044], [4.532, 9.034, 17.24], [1.07, 0.497, 20.586], [5.505, 10.314, 16.051], [9.899, 9.231, 22.746], [1.156, 1.214, 24.509], [8.148, 10.346, 23.036], [8.064, 9.03, 18.894], [3.1, 1.511, 20.337], [6.352, 3.979, 16.672], [9.902, 1.256, 22.554], [4.65, 1.214, 24.508], [2.896, 3.984, 22.751], [6.497, 5.896, 16.371], [10.118, 3.014, 19.449], [4.65, 10.345, 23.036], [9.655, 2.656, 16.08], [1.147, 3.655, 24.569], [1.531, 5.529, 17.204], [6.258, 7.798, 18.625], [6.399, 6.507, 22.559], [2.898, 7.761, 24.14], [9.233, 0.416, 18.505], [2.898, 2.508, 24.136], [3.13, 6.442, 20.35], [9.899, 2.51, 24.137], [6.762, 4.892, 18.809], [9.851, 6.755, 20.483], [1.144, 8.908, 24.563], [1.149, 5.095, 23.043], [9.676, 1.307, 20.378], [7.422, 9.887, 16.89], [2.901, 1.261, 22.548], [7.918, 2.575, 20.488], [4.608, 9.165, 19.357], [4.645, 3.655, 24.564], [6.335, 1.305, 20.489], [1.335, 9.567, 18.787], [9.902, 3.98, 22.75], [8.142, 1.218, 24.506], [1.194, 5.801, 20.825], [1.155, 6.467, 24.512], [1.148, 10.347, 23.035], [8.171, 10.493, 20.908], [2.904, 6.511, 22.556], [2.897, 9.235, 22.754], [9.898, 6.506, 22.559], [8.151, 6.466, 24.514], [3.116, 0.127, 18.918], [6.317, 6.386, 20.252], [6.397, 1.257, 22.55], [4.65, 8.904, 24.562], [6.4, 7.758, 24.141], [2.556, 8.319, 19.697], [10.315, 6.56, 15.413], [9.899, 7.763, 24.138], [4.032, 6.347, 18.512], [4.586, 0.04, 20.976], [6.397, 2.509, 24.134], [8.151, 5.096, 23.041], [4.649, 6.464, 24.518], [4.198, 9.99, 14.376], [7.832, 2.898, 17.775], [8.95, 7.862, 17.555], [4.369, 3.87, 16.808], [4.794, 7.743, 20.747], [4.817, 2.466, 20.141], [1.032, 8.61, 11.899], [4.167, 1.208, 16.652], [6.292, 10.389, 19.079], [0.178, 6.728, 17.193], [4.664, 5.238, 20.959], [3.976, 7.03, 15.156], [4.627, 8.306, 13.85], [6.138, 8.507, 15.04], [6.591, 3.818, 14.698], [1.414, 0.933, 16.8], [9.542, 0.23, 15.528], [2.053, 5.463, 14.818], [8.527, 4.059, 19.276], [8.533, 8.297, 15.244], [2.486, 2.721, 18.797], [0.486, 1.679, 15.357], [2.996, 2.54, 17.03], [9.664, 5.631, 18.763], [8.369, 1.119, 16.775], [1.159, 8.364, 17.236], [5.759, 8.399, 12.224]]}, "structure_after_r2SCAN": {"cell_angstrom": [10.5, 10.5, 30.0], "elements": "O Si O Si O O O O O O Si O Si O O O O Si O Si O O O Si O O Si O O O O Si Si Si O O Si O Si O O O O O O O Si Si Si O Si O Si Si O Si O O O O Si O Si Si O O O O O O Si O O Hf O O O O O O O Hf O O Hf O O Hf Hf Hf Hf O O O O O Hf O O O O O Hf O Hf Hf Hf O Hf O Hf Hf O O O Hf O Hf Hf O O O O Hf O O O O O O Hf O O Hf O O Hf O O Hf Hf O O O O O O O O O O Nb O O Nb O O O O Sr Nb Sr O Nb Nb O Nb O O", "tags": "1000110001011011010110111001100111110001110011100010011110000100000001001121121222111222111222112121122121211221121121122122122221122211211222111111111111111111111111111", "positions_angstrom": [[3.023, 4.75, 12.031], [8.499, 0.38, 6.654], [6.005, 5.307, 8.247], [9.253, 5.872, 7.189], [6.721, 2.68, 12.251], [7.13, 3.536, 9.887], [2.183, 1.842, 8.435], [8.112, 10.235, 8.098], [0.698, 2.908, 6.515], [6.101, 8.996, 9.554], [9.8, 2.844, 7.362], [9.412, 5.718, 10.741], [0.998, 2.114, 9.567], [5.594, 0.103, 7.628], [1.231, 3.607, 10.288], [8.942, 1.937, 11.268], [1.512, 9.627, 8.104], [5.875, 7.799, 10.648], [10.091, 1.973, 8.698], [8.697, 6.955, 9.982], [4.54, 4.082, 10.159], [7.318, 10.379, 5.642], [6.769, 0.972, 10.024], [4.468, 5.196, 11.348], [3.174, 7.509, 12.597], [7.854, 5.862, 6.357], [1.434, 7.113, 6.34], [9.53, 10.095, 12.362], [2.847, 8.502, 10.05], [1.994, 0.681, 6.075], [9.397, 4.352, 7.728], [9.936, 8.616, 11.867], [10.148, 1.079, 11.948], [1.537, 4.828, 11.315], [9.402, 7.318, 12.78], [4.674, 6.629, 10.567], [5.011, 2.874, 6.44], [5.503, 6.865, 6.139], [4.252, 7.87, 6.147], [7.174, 6.853, 10.446], [1.633, 6.317, 10.674], [0.814, 1.049, 10.778], [9.069, 6.907, 8.453], [4.816, 9.271, 5.431], [9.297, 8.394, 10.42], [1.906, 3.083, 15.327], [6.782, 4.081, 13.101], [2.5, 8.381, 8.496], [2.096, 2.129, 6.831], [8.59, 2.023, 6.632], [2.238, 7.702, 11.318], [5.71, 4.23, 5.858], [5.738, 3.947, 9.123], [9.465, 5.686, 12.362], [8.242, 4.854, 12.954], [7.404, 2.235, 10.843], [0.453, 4.978, 12.58], [1.685, 7.072, 7.96], [0.053, 6.23, 6.222], [9.991, 10.393, 6.348], [1.025, 9.971, 6.574], [5.62, 5.061, 12.46], [6.66, 10.376, 8.81], [6.28, 5.552, 6.646], [3.852, 8.416, 7.614], [5.303, 1.534, 5.558], [3.381, 3.003, 6.405], [5.571, 2.79, 7.984], [1.128, 8.597, 5.745], [0.292, 1.683, 13.284], [5.718, 0.02, 6.005], [2.946, 6.941, 5.654], [6.709, 1.572, 15.786], [5.092, 7.074, 16.846], [6.439, 9.261, 22.548], [10.371, 8.537, 19.517], [8.019, 7.698, 20.26], [6.437, 4.014, 22.55], [8.299, 5.244, 20.718], [8.19, 3.688, 24.361], [8.189, 8.939, 24.362], [4.687, 5.128, 22.843], [4.542, 9.075, 17.094], [1.099, 0.511, 20.4], [5.482, 10.366, 15.908], [9.938, 9.262, 22.545], [1.196, 1.246, 24.308], [8.188, 10.377, 22.835], [8.074, 9.061, 18.727], [3.14, 1.55, 20.164], [6.305, 3.991, 16.59], [9.941, 1.287, 22.354], [4.69, 1.246, 24.308], [2.936, 4.015, 22.55], [6.521, 5.888, 16.23], [10.122, 2.999, 19.166], [4.69, 10.376, 22.836], [9.613, 2.706, 15.971], [1.186, 3.686, 24.368], [1.554, 5.6, 17.1], [6.29, 7.84, 18.463], [6.438, 6.538, 22.359], [2.938, 7.792, 23.94], [9.24, 0.436, 18.323], [2.938, 2.539, 23.935], [3.16, 6.461, 20.144], [9.939, 2.541, 23.936], [6.785, 4.906, 18.649], [9.888, 6.763, 20.296], [1.184, 8.939, 24.362], [1.188, 5.126, 22.843], [9.718, 1.334, 20.183], [7.416, 9.915, 16.715], [2.941, 1.292, 22.348], [7.977, 2.623, 20.376], [4.628, 9.217, 19.189], [4.684, 3.686, 24.364], [6.38, 1.353, 20.291], [1.372, 9.595, 18.577], [9.942, 4.011, 22.549], [8.181, 1.249, 24.306], [1.228, 5.806, 20.628], [1.194, 6.498, 24.312], [1.187, 10.378, 22.835], [8.208, 10.522, 20.698], [2.943, 6.542, 22.356], [2.937, 9.266, 22.553], [9.938, 6.538, 22.358], [8.19, 6.498, 24.314], [3.142, 0.172, 18.752], [6.343, 6.42, 20.079], [6.437, 1.288, 22.35], [4.69, 8.936, 24.362], [6.439, 7.79, 23.94], [2.603, 8.326, 19.449], [10.315, 6.542, 15.268], [9.939, 7.794, 23.938], [4.096, 6.338, 18.324], [4.642, 0.09, 20.785], [6.436, 2.541, 23.933], [8.19, 5.128, 22.841], [4.689, 6.495, 24.318], [4.159, 9.996, 14.272], [7.77, 2.862, 17.671], [8.952, 7.898, 17.383], [4.322, 3.913, 16.671], [4.812, 7.77, 20.558], [4.86, 2.487, 19.9], [1.022, 8.595, 11.885], [4.164, 1.253, 16.531], [6.322, 10.439, 18.879], [0.178, 6.776, 17.039], [4.704, 5.267, 20.759], [3.993, 7.046, 15.056], [4.632, 8.317, 13.766], [6.147, 8.526, 14.915], [6.511, 3.82, 14.617], [1.387, 0.975, 16.707], [9.545, 0.272, 15.386], [2.102, 5.482, 14.737], [8.546, 4.068, 19.116], [8.57, 8.376, 15.101], [2.463, 2.776, 18.675], [0.46, 1.726, 15.264], [2.974, 2.571, 16.915], [9.672, 5.642, 18.574], [8.345, 1.148, 16.63], [1.146, 8.434, 17.006], [5.745, 8.406, 12.134]]}, "run_times": ["melt and quench of 2 cells with the learned potential PET-MAD, 64 runs (169 atoms): 2,205 to 4,944 s each on 4 vCPUs (AMD EPYC, Intel Xeon).", "r²SCAN relaxation, 128 runs (169 atoms): 111 to 1,099 s each on 16 vCPUs (AMD EPYC, Intel Xeon).", "HSE06 single point, 4 runs (169 atoms): 455 to 618 s each on 16 vCPUs (AMD EPYC)."]}